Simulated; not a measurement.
{"formula": "LaHPo", "space_group": "P-6m2", "property": "point defect", "of": {"defect": "Ca on La's site"}, "method": {"name": "r²SCAN supercell at one k-point, searched from several starting structures in PBEsol, corrected for its size, and set against HSE06's band edges", "program": "VASP 6.6.1, with our DFT code for the band edges and the permittivity, and pydefect 0.10.1 for the correction", "known_error": "Twenty-four acceptors' levels were 0.26 eV from measured ones on average, and mostly too deep; formation energies were 0.5 eV off for Schottky and Frenkel pairs, nearly all in halides, and a like calculation of neutral oxygen vacancies was 0.8 eV off."}, "notes": ["Charges from +1 to −1 were calculated, in a supercell of 48 atoms whose images lie 11.4 Å apart. There, at one mean-value k-point, away from Γ, VASP relaxed ten defect structures with PBEsol, and then, with r²SCAN, the best at each charge that the defect held. A relaxation stops, often at its first step in the second functional, once it is predicted to gain under 4 meV more in the first or 8 meV in the second, and that gain is counted. One that runs out of steps may have up to 50 meV left. The size correction (after Kumagai and Oba) uses a static permittivity of 14.4 to 16.9 by axis.", "H₂ is taken as no richer than at 1000 K and 1 bar, and all else is at 0 K.", "This Ca has no valence electron left to give once the defect's charge is −1, so at +1 the further holes are on the host's atoms. Only the nearest neighbours are listed, so longer bonds may be left out.", "The remaining notes are on the crystal's structure and ground state.", "Nearly all the compounds of Po from which the hull is built are copies of like elements' compounds, so a missing competing phase is likelier than usual.", "Without spin–orbit coupling, the gap in r²SCAN of a compound of Pb, Bi or Po can be far wider than the real one, as it is in PbTe and Bi₂Te₃.", "With spin–orbit coupling a gap in r²SCAN is usually too narrow, so it needn't be nearer the real one than the gap without."], "caution": "Some of these results are doubtful; see the notes after them.", "values": {"host_band_gap_eV": 2.23, "stable_charges": [1, -1], "further_charges_may_be_stable": true, "transition_levels": [{"charges": "+1/-1", "above_valence_band_eV": 0.94, "below_conduction_band_eV": 1.3}], "formation_energy_with_fermi_level_at_valence_band_top_eV": {"+1": 0.87, "-1": 2.75}, "formation_energy_with_fermi_level_in_mid_gap_eV": 1.63, "growth_for_these_energies": {"favours_the_defect": "most", "chemical_potentials_from_elements_at_0_K_eV": {"Ca": -0.9, "La": -0.79}, "in_equilibrium_with": ["H₂ gas at 1000 K and 1 bar", "solid CaPo (structure by analogy)"]}}, "structure": {"cell": {"a": 4.294, "c": 4.568}, "sites": [["La", "1a", 0, 0, 0], ["H", "1c", "1/3", "2/3", 0], ["Po", "1f", "2/3", "1/3", 0.5]], "relaxed_in": "r²SCAN", "starting_structure": "a guess, made by putting other elements into another crystal's structure, with its cell estimated from like compounds, by learned potentials and a fit to DFT's volumes"}, "ground_state": {"method": "r²SCAN", "program": "our DFT code", "energy_above_hull_meV_per_atom": 0, "magnetic_order": "none"}, "notes_on_the_results": {"notes": ["Aligned by the mean electrostatic potential, HSE06's valence-band top lies 0.19 eV below r²SCAN's, and its conduction-band bottom 0.09 eV above r²SCAN's, whose gap is 1.95 eV with the supercell's settings. These values leave out spin–orbit coupling, which narrows the ground state's gap by 0.59 eV. Unless it is said below, a deep level stays put while those edges move, so its depth changes by that edge's shift.", "The level (+1/−1) is where those two charges cross, but the charge 0 may be stable between them, since not every starting structure settled in the search for a distortion that traps its hole. The charge of +1 may not be stable at all, since the state at a charge of 0 may lie lower.", "At a charge of −1, it has 3 H at 2.55 Å and 6 Po at 3.36 to 3.39 Å, where La had 3 H at 2.48 Å and 6 Po at 3.37 Å. At a charge of +1, it has 3 H at 2.27 to 2.93 Å and 6 Po at 3.26 to 3.56 Å, where La had 3 H at 2.48 Å and 6 Po at 3.37 Å, and lies 0.3 Å off the site, and one H atom has moved 3.8 Å off its site, and two H have formed a bond of 0.78 Å.", "Much of the conduction-band bottom lies on La, whose 4f levels r²SCAN misplaces, so the defect's levels are less sure than usual. Not every starting structure settled in the search for a distortion that traps a hole at a charge of −1, so a lower state at a charge of 0 may have been missed.", "These further numbers aren't settled. By r²SCAN's own states, at +1, 0 and −1, (0/−1) lies 0.03 eV inside the valence band."]}, "run_times": {"this_property": ["Our DFT code, r²SCAN single point (3 atoms, 135 k-points): 2 s on 4 vCPUs (Intel Xeon).", "Our DFT code, HSE06 single point with band energies (3 atoms, 135 k-points, bands at 4 k-points): 14 s on 16 vCPUs (AMD EPYC).", "Our DFT code, r²SCAN single point with band energies (3 atoms, 7×7×7 k-mesh, bands at 4 k-points): 3 s on 4 vCPUs (AMD EPYC).", "Our DFT code, r²SCAN DFPT Γ-point phonons, permittivity and Born charges with their ground state (3 atoms, 294 k-points, 384-point k-mesh for the field's response in a reduced basis, 1,440-point k-mesh for the sum of the electric susceptibility): 73 s on 4 vCPUs (AMD EPYC).", "pydefect, finite-size charge corrections, 19 runs: 1 to 5 s each on 4 vCPUs, summing to 49 s.", "Its runs, timed or not, include those on the perfect crystal, and any on an element, but not those behind its hull of competing phases."]}}